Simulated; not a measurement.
{"formula": "AgSbSeS", "space_group": "P4/mmm", "property": "relaxed structure and formation energy", "method": {"name": "r²SCAN", "program": "dft", "known_error": "On compounds other than oxides and halides in our tests, it missed measured formation enthalpies by 0.06 eV per atom and volumes by 1.6% on average. Its competing phases and elements may have used any of our builds. Put on one zero, their energies agreed within 0.13 meV per atom in nine of ten, but about one magnetic run in fifty ended in another state."}, "notes": ["A learned potential took the relaxation's first steps, and DFT finished it. No distortion of lower symmetry was looked for, except any that an order of spins or orbitals brings, so the crystal may be unstable against one.", "The values with spin–orbit coupling rest on a further run, with no atom moved. All the others leave it out.", "The hull is built from a list of measured and predicted phases of these elements, in the same method. Most of those were relaxed by a learned potential and then loosely by DFT, which in a few left the potential's cell as it was.", "In our tests the cohesive energies of 22 transition metals missed by 0.4 eV per atom on average, and a compound carries its elements' errors in proportion.", "The states at the Fermi level are averaged over about 0.1 eV.", "The formation energy is relative to fcc Ag, rhombohedral Sb, trigonal Se and orthorhombic S₈.", "Our list of phases has no other structure of this formula, so none was compared.", "The relaxed crystal is itself among the listed phases, one from the Materials Project.", "r²SCAN puts Cu's and Ag's filled d levels too high, so such a compound's gap is typically 0.6 to 1.1 eV too narrow, and can close."], "values": {"formation_energy_eV_per_atom": -0.137, "energy_above_hull_meV_per_atom": 116, "cohesive_energy_eV_per_atom": 2.86, "band_gap_eV": 0.0, "states_at_fermi_level_per_eV_per_atom": 0.23, "unenhanced_sommerfeld_coefficient_mJ_per_K2_per_mol_of_atoms": 0.53, "density_g_per_cm3": 6.38, "volume_Å3_per_atom": 22.16, "magnetic_order": "none", "formation_energy_with_spin_orbit_eV_per_atom": -0.133, "band_gap_with_spin_orbit_eV": 0.0, "states_at_fermi_level_with_spin_orbit_per_eV_per_atom": 0.2, "dimensions_of_bonding": 3, "is_polar": false, "nearest_neighbours_Å": {"Ag–Se": 2.79, "Sb–S": 2.79}, "neighbours": {"Ag": "4 Se at 2.79 Å and 2 S at 2.85 Å [AgSe₄S₂ octahedron]", "Sb": "4 S at 2.79 Å and 2 Se at 2.85 Å [SbS₄Se₂ octahedron]", "Se": "4 Ag at 2.79 Å and 2 Sb at 2.85 Å", "S": "4 Sb at 2.79 Å and 2 Ag at 2.85 Å"}, "shortest_distances_of_other_pairs_Å": {"Ag–Ag": 3.94, "Sb–Sb": 3.94, "Ag–Sb": 3.99}, "lowest_mixture_of_other_formulas": [{"formula": "AgSbS2", "space_group": "C2/c", "share_of_atoms": 0.5, "formation_energy_eV_per_atom": -0.264, "structure_is_from": "the Materials Project"}, {"formula": "AgSbSe2", "space_group": "C2/c", "share_of_atoms": 0.5, "formation_energy_eV_per_atom": -0.242, "structure_is_by_analogy": true}], "energy_above_that_mixture_meV_per_atom": 116}, "structure": {"cell": {"a": 3.943, "c": 5.699}, "sites": [["Ag", "1a", 0, 0, 0], ["Sb", "1d", 0.5, 0.5, 0.5], ["Se", "1c", 0.5, 0.5, 0], ["S", "1b", 0, 0, 0.5]], "relaxed_in": "r²SCAN", "before_relaxation": {"source": "a calculated one from the Alexandria database", "space_group": "P4/mmm", "cell": {"a": 3.999, "c": 5.629}, "sites": [["Ag", "1a", 0, 0, 0], ["Sb", "1d", 0.5, 0.5, 0.5], ["Se", "1c", 0.5, 0.5, 0], ["S", "1b", 0, 0, 0.5]]}}, "notes_on_the_results": {"notes": ["Through its 4 Se and 2 S, Ag shares edges with 4 Ag and 8 Sb, and corners with 6 Ag (Ag–Se/S–Ag 180°). Through its 2 Se and 4 S, Sb shares edges with 8 Ag and 4 Sb, and corners with 6 Sb (Sb–S/Se–Sb 180°).", "No lower state came from starting with parallel spins.", "It has no gap, as the valence and conduction bands overlap, by at least 0.54 eV.", "With spin–orbit coupling it has no gap, as the valence and conduction bands overlap by at least 0.35 eV. Without it there is none, as they overlap by at least 0.54 eV. The two overlaps come from different k-points, so a change in them needn't all be the coupling's."]}, "run_times": {"relaxation_and_ground_state": ["The learned potential PET-MAD, first guess at the structure, which DFT may not use (4 atoms): 9 s on 4 vCPUs (AMD EPYC).", "r²SCAN single point, 4 runs (4 atoms): from 7 s (96 k-points, spin-polarised) to 12 s (384 k-points, spin-polarised, light settings) on 4 vCPUs (Intel Xeon), summing to 36 s.", "r²SCAN relaxation (4 atoms, 400 k-points, 6 steps): 17 s on 4 vCPUs (Intel Xeon).", "r²SCAN relaxation (4 atoms, 2,304 k-points, 6 steps): 18 s on 16 vCPUs (Intel Xeon).", "r²SCAN single point with band energies, 3 runs (4 atoms, 490 k-points): from 9 s (bands at 17 k-points) to 12 s (bands at 233 k-points) on 4 vCPUs (Intel Xeon), summing to 31 s.", "r²SCAN single point with band energies (4 atoms, 490 k-points, bands at 715 k-points): 9 s on 16 vCPUs (Intel Xeon).", "r²SCAN single point with density of states (4 atoms, 1,728 k-points): 23 s on 4 vCPUs (Intel Xeon).", "r²SCAN+SOC single point with density of states (4 atoms, 1,728 k-points): 25 s on 16 vCPUs (Intel Xeon).", "r²SCAN+SOC single point with band energies (4 atoms, 1,728 k-points, bands at 14 k-points): 14 s on 16 vCPUs (Intel Xeon).", "Together these used 25 vCPU-minutes."]}}